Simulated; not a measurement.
{"formula": "Sr2AgAuP2", "space_group": "P-6m2", "property": "Bader charges", "method": {"name": "r²SCAN, with Bader's analysis of the density", "program": "our DFT code", "known_error": "In our tests on over 100 crystals, our DFT code's and VASP's mean charges of an element differed by 0.01 e in the median, and by about 0.3 e at most, in perchlorates, where our DFT code's match a calculation with all the electrons."}, "notes": ["Sites are numbered by element in the order of the structure's list, and are given only where an element's atoms differ by 0.05 e or more.", "A Bader charge is not an oxidation state: in a salt it's usually smaller, and in an alloy it also counts how the atoms share the space.", "Our own script averages the atoms' charges, and gives any maximum of the density on a bond between two like atoms of a non-metal or metalloid to those atoms.", "Electrons between the atoms, as in an electride, count as an atom's unless the density has a maximum there.", "The values leave out spin–orbit coupling."], "structure": {"cell": {"a": 4.373, "c": 8.411}, "sites": [["Sr", "2g", 0, 0, 0.2501], ["Ag", "1c", "1/3", "2/3", 0], ["Au", "1f", "2/3", "1/3", 0.5], ["P", "1d", "1/3", "2/3", 0.5], ["P", "1e", "2/3", "1/3", 0]], "relaxed_in": "r²SCAN", "starting_structure": "a calculated one from the Open Quantum Materials Database"}, "values": {"mean_charges_e": {"Sr": 1.46, "Ag": -0.22, "Au": -0.62, "P": -1.04}, "charges_of_unlike_sites_e": {"P1": -0.87, "P2": -1.22}, "mean_basin_volumes_Å3": {"Sr": 18.5, "Ag": 22.8, "Au": 26.3, "P": 26.6}}, "ground_state": {"method": "r²SCAN", "program": "our DFT code", "energy_above_hull_meV_per_atom": 2, "magnetic_order": "none"}, "run_times": {"this_property": ["Our DFT code, r²SCAN single point with Bader charges (6 atoms, 726 k-points): 14 s on 4 vCPUs (AMD EPYC)."]}}